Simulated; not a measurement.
{"formula": "CsNpI4", "space_group": "C2/c", "property": "orbital make-up of the electronic states", "method": {"name": "r²SCAN+U (U = 1 eV on Np), with Löwdin's projections of the states", "program": "dft", "known_error": "We haven't tested it with a U on an f shell, and without a U another choice of orbitals often changes a share by 10 to 60% of itself, and typically moves a centre by 0.1 eV, or by 0.3 for an early metal's d and 0.7 for a metal's p."}, "notes": ["The DFT code projects the states on free atoms' orbitals, made orthogonal by Löwdin's method, and our own script averages over energy, so counts and shares are approximate.", "A shell's centre is the mean energy of the middle 80% of its filled states, over all its element's atoms, and its marks are the means around their 10% and 90% points. Its count includes its share of the bonds, so a formally empty shell has one too.", "Energies are from the valence-band top, and states are counted down to −12 eV, or −17 for Cs 5p, Np 6d and I 5p. A shell may have gaps between its marks, so its centre is a mean and needn't be a level. Weight in a distant band can pull a mark far out, and the centre too.", "The U lowers the filled states of the shell that it acts on and raises the empty ones, so these figures depend on its size.", "In reality the 5f states of Np are much changed by spin–orbit coupling and by correlation, which are left out, so their figures are only a rough guide.", "The shares of the highest filled and the lowest empty state are means over any states that are degenerate with them. Those within 0.3 eV can differ, since a flatter band nearby can outweigh that state.", "The rest of the states lies in shells that aren't named, such as most elements' outer s, or in no orbital, as between the atoms. Most metals' empty p shells aren't projected on, so their neighbours' counts and shares take in part of that weight.", "The empty d shell of Cs isn't projected on, so the other atoms' shares take in part of that weight.", "The d shell of Np is wide enough to take in part of the neighbours' states, so its weight in the filled states can be too high.", "These states are calculated without spin–orbit coupling, which would split Cs 5p and I 5p.", "The remaining notes are on the crystal's structure and ground state.", "The ground state's moments on neptunium are the spins alone, without the orbital moments that spin–orbit coupling brings. The real moments on neptunium, and their order, may be quite different, or they may vanish.", "r²SCAN+U can choose the wrong magnetic order, or give one to a crystal that really has none."], "caution": "The crystal's structure or ground state is in some doubt; see the notes after the results.", "values": {"filled_shells": {"Cs 5p": {"electrons_per_atom": 6.0, "centre_eV": -7.9, "lower_mark_eV": -7.9, "upper_mark_eV": -7.8}, "Np 6d": {"electrons_per_atom": 1.8, "centre_eV": null, "lower_mark_eV": null, "upper_mark_eV": -1.3}, "Np 5f": {"electrons_per_atom": 4.2, "centre_eV": -0.67, "lower_mark_eV": -1.6, "upper_mark_eV": -0.2}, "I 5p": {"electrons_per_atom": 5.4, "centre_eV": -1.68, "lower_mark_eV": -2.8, "upper_mark_eV": -0.7}}, "shares_within_0.3_eV_of_the_valence_band_top_percent": {"Np 5f": 57, "I 5p": 41, "Np 6d": 1, "the rest": 1}, "shares_within_0.3_eV_of_the_conduction_band_bottom_percent": {"Np 5f": 93, "Np 6d": 3, "I 5p": 2, "the rest": 2}, "shares_of_the_highest_filled_state_percent": {"Np 5f": 51, "I 5p": 48, "Np 6d": 1, "the rest": 1}, "shares_of_the_lowest_empty_state_percent": {"Np 5f": 97, "I 5p": 1, "Np 6d": 1, "the rest": 1}, "other_spins_edge_below_the_valence_band_top_eV": 0.48, "other_spins_edge_above_the_conduction_band_bottom_eV": 0.8, "top_and_bottom_have_opposite_spins": false}, "structure": {"cell": {"a": 11.25, "b": 17.028, "c": 7.996, "beta": 123.54}, "sites": [["Cs", "4e", 0, 0.1351, 0.25], ["Np", "4e", 0, 0.5814, 0.25], ["I", "8f", 0.1571, 0.2921, 0.6789], ["I", "8f", 0.2054, 0.4567, 0.2142]], "relaxed_in": "r²SCAN+U (U = 1 eV on Np)", "starting_structure": "a calculated one from the Alexandria database"}, "ground_state": {"method": "r²SCAN+U", "program": "dft", "energy_above_hull_meV_per_atom": 34, "magnetic_order": "ferromagnetic", "kind_of_order_is_decided_in_this_method": false}, "notes_on_the_results": {"notes": ["Part of Np 6d lies far down, among the s bands, which pull its lower mark down to −11.8 eV, and can pull its centre too, which comes out at −3.12 eV, so neither is given as a value.", "The highest energy at which Cs 5p holds most of the states is −7.79 eV, and the next band begins 4.35 eV above that.", "The remaining notes are on the crystal's structure and ground state.", "The magnetic order is undecided, since the lowest states are too close to rank with confidence.", "The electrons with a U may settle in several states, and this is the lowest that a search found in this cell."]}, "run_times": {"this_property": ["r²SCAN+U single point with density of states (12 atoms, 4×4×4 k-mesh, 8×8×8 k-mesh for the density of states, spin-polarised): 5.3 min on 16 vCPUs (Intel Xeon)."]}}